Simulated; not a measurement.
{"subject": "Diffusion of one Ir adatom on Mo(100)", "series": ["Adatoms on Mo(100), in which the adatom changes", "Ir adatoms on metals' bcc (100) faces, in which the substrate's metal changes"], "substrate": "The cell has Mo₉₆ and one adatom, in 12.52 × 12.52 Å at 90°, and is 23.3 Å high. It was cut from the bcc crystal (a = 3.130 Å in PBEsol), and its lowest 32 atoms are held. The clean slab was relaxed in each semilocal method, also from one random shake, which found nothing lower by over 0.02 eV. No other reconstruction was tried, whatever the real face does.", "method": {"PBEsol": "Plane-wave PAW in the DFT code, with a cutoff of 420 eV (the middle of a smooth one), 3 × 3 k-points centred on Γ, Gaussian smearing of 0.15 eV extrapolated to zero, and a dipole correction. Sites and saddles were run without spin, unless a test of each found a lower magnetic state. Each site and saddle is converged to 0.03 eV/Å on DFT's own forces, and each saddle's DFT curvature along its path is negative or nearly zero, unless a doubt says otherwise. Forces had an SCF tolerance of 1e-6 eV an atom, which is looser than the default. Each energy had the default, and the program's search for lower electronic states. In a magnetic slab that search keeps the order of the slab's moments.", "r²SCAN+rVV10": "Converged in the same way at its own lattice constant (+0.4%), with a cutoff of 570 eV. Its points began at PBEsol's, and it had no search of its own for other sites or paths.", "RPBE": "Converged in the same way at its own lattice constant (+1.4%), with a cutoff of 420 eV. PBEsol's points didn't give its barriers, so it had a search of its own, from those paths.", "search": "The learned potential PET-MAD-S v1.6.0 and then PET-OMat-S v1.0.0, corrected to this case's 60 PBEsol points, proposed the structures. From 9 unlike places it found 1 site and traced 7 paths between sites, and 6 exchanges with one surface atom, of which DFT followed the lowest if it came within about 0.6 eV of the hops. Every energy here is DFT's, but which sites a saddle joins, and the stability of each point in other directions, rest on that corrected potential.", "left_out": "The energies have no zero-point or thermal part, and no spin–orbit coupling. The cell is neutral, and the surface has no defects but those named."}, "known_errors": ["Against 87 measured barriers on flat faces, mostly of metals, r²SCAN+rVV10's median error is 26% (0.08 eV), more often too high than too low, which misses our mark of 20%. Between cases that share an adatom or a substrate and differ by over 0.1 eV, it has the right order in 169 of 186 pairs, with a mean error of 47% of the mean difference. The measurements have errors too, and those of different laboratories sometimes differ severalfold. On the 67 that all three have, the median errors are 25% in r²SCAN+rVV10, 26% in PBEsol and 19% in RPBE.", "Against 26 measured adsorption energies of metal atoms, nearly all on metals, r²SCAN+rVV10's median error is 26% (0.53 eV; always guessing the measured median gives 15%), and it binds too strongly in 21. That misses our mark of 10%.", "A harder search from other starts, begun on another potential, was made for 24 random cases of this sort. It changed none of 31 barriers by over 0.03 eV, and 2 more had a value in only one of the searches. Rearranged structures are only met by chance, and it met one over 0.1 eV below the usual search's lowest in 1 of those cases. In one its lowest site was 1.6 eV (20%) higher.", "In 15 random cases on flat metals, two more layers with a finer k-mesh and more vacuum changed barriers by a mean of 0.01 eV (2% of their mean size) and at most 0.03 eV, and adsorption energies by a mean of 0.04 eV (1% or less of their mean size) and at most 0.14 eV. In 1 case the larger cell gave no barrier. In one more the two cells' lowest sites were unlike structures, 2.8 eV apart.", "In 11 random cases on flat metals, a wider cell changed barriers by a mean of 0.01 eV (3% of their mean size) and at most 0.07 eV, and adsorption energies by a mean of 0.04 eV (1% of their mean size) and at most 0.11 eV. In one more the two cells' lowest sites were unlike structures, 1.1 eV apart."], "meanings": "An adsorption energy is from the clean slab and the free atom, and is negative where the atom binds. A barrier for hopping is the highest saddle on the lowest route that was found from the adatom's lowest site to a copy of it, less that site's energy. A structure counts as rearranged, and not as a site, if an atom of the slab has left its place, or if the adatom lies over 2 Å below where it would touch the slab from above (by covalent radii). In an exchange the adatom takes a surface atom's place, and that atom becomes the adatom. Its barrier also counts from the lowest site.", "doubts": ["Some of these results are doubtful; see the notes after them."], "energies_eV": {"barrier for hopping, in the easiest direction": {"PBEsol": 1.423, "r²SCAN+rVV10": 1.284, "RPBE": 1.039}, "barrier for exchange with a surface atom": {"PBEsol": 1.03, "r²SCAN+rVV10": 1.099, "RPBE": 1.029}, "adsorption energy": {"PBEsol": -8.651, "r²SCAN+rVV10": -7.807, "RPBE": -6.956}}, "agreement_between_methods": ["The barrier for hopping spans 0.384 eV among these 3 methods, or 31% of their mean size.", "The adsorption energy spans 1.695 eV among these 3 methods, or 22% of their mean size.", "Of the easiest hop and exchange, exchange is lower in PBEsol and r²SCAN+rVV10, while the two lie within 0.02 eV in RPBE.", "They agree on the sign of each energy that more than one of them gives."], "rates_per_second": {"about": "At 25, 100, 250 and 400 °C, for crossing one copy of that saddle from the site that its barrier counts from, by transition-state theory with no tunnelling or recrossing. Every method takes PBEsol's prefactors, which treat the adatom alone, on a held slab, as a quantum harmonic oscillator. The prefactors haven't been checked against measurements, and an error of 0.1 eV in a barrier changes a rate 49-fold at 25 °C and 5.6-fold at 400 °C.", "hopping, in the easiest direction": {"prefactor": "2.0e12, 2.0e12, 2.0e12, 2.0e12 (from vibrations of 2.7, 2.8 and 3.9 THz at the site, and 2.8 and 5.2 THz across the saddle)", "PBEsol": "1.8e-12, 1.2e-7, 3.9e-2, 4.4e1", "r²SCAN+rVV10": "3.9e-10, 9.0e-6, 8.5e-1, 4.9e2", "RPBE": "5.4e-6, 1.8e-2, 1.9e2, 3.3e4", "fastest_over_slowest": "3.1e6, 1.5e5, 5.0e3, 7.5e2"}, "exchange with a surface atom": {"prefactor": "2.0e12, 2.0e12, 2.0e12, 2.0e12 (assumed to be that for hopping in the easiest direction, so these rates may be tenfold off or more)", "PBEsol": "7.7e-6, 2.4e-2, 2.4e2, 3.9e4", "r²SCAN+rVV10": "5.3e-7, 2.9e-3, 5.1e1, 1.2e4", "RPBE": "8.0e-6, 2.5e-2, 2.4e2, 3.9e4", "fastest_over_slowest": "15, 8.8, 4.7, 3.3"}}, "routes_in_PBEsol": {"barrier for hopping, in the easiest direction": "Routes of this height span the whole plane. On the corrected potential one of them has 4 moves, of 0.2, 3.0, 0.2 and 3.0 Å, and advances by (3.1, -3.1) Å. A move of under 0.3 Å is the surface's own rearrangement, such as a dimer's flip.", "barrier for exchange with a surface atom": "On the corrected potential the Mo atom that is pushed out ends 4.4 Å from where the adatom was."}, "sites_and_saddles_in_PBEsol": {"lowest site": {"place": "0.2 Å from a fourfold hollow", "nearest_neighbours_A": "1 Mo at 2.54, 1 Mo at 2.56, 1 Mo at 2.57, 1 Mo at 2.58, 1 Mo at 2.59", "height_over_the_clean_slab's_outermost_atom_A": 1.11, "most_displaced_atom_of_the_slab": "Mo, by 0.33 Å", "adatom's_Bader_charge_e": -1.06, "adatom's_Hirshfeld_moment_muB": 0.0, "change_in_the_work_function_eV": 0.15, "atoms_around_the_adatom_A": "Ir 0.00 0.00 0.00; Mo 1.63 -1.65 -1.03; Mo 1.57 1.74 -1.05; Mo -1.74 -1.56 -1.06; Mo -0.08 0.06 -2.58; Mo -1.68 1.65 -1.08; Mo 3.04 0.06 -2.53; Mo -0.08 -3.07 -2.53; Mo -0.08 3.17 -2.51; Mo -3.19 0.06 -2.50"}, "saddle of the hop": {"energy_over_the_lowest_site_eV": 1.423, "place": "a bridge", "nearest_neighbours_A": "2 Mo at 2.35", "height_over_the_clean_slab's_outermost_atom_A": 1.94, "most_displaced_atom_of_the_slab": "Mo, by 0.27 Å", "adatom's_Bader_charge_e": -0.74, "adatom's_Hirshfeld_moment_muB": 0.0, "change_in_the_work_function_eV": 0.0, "adatom's_rough_share_of_the_motion_along_the_path": 0.96, "atoms_around_the_adatom_A": "Ir 0.00 0.00 0.00; Mo 0.07 1.46 -1.84; Mo -0.08 -1.46 -1.84; Mo -2.81 -1.55 -1.91; Mo 2.81 1.55 -1.91; Mo 1.59 -0.01 -3.43; Mo -1.59 0.01 -3.43; Mo -3.13 1.44 -1.96; Mo 3.14 -1.44 -1.96"}, "saddle of the exchange": {"energy_over_the_lowest_site_eV": 1.03, "nearest_neighbours_A": "2 Mo at 2.48, 2 Mo at 2.58", "height_over_the_clean_slab's_outermost_atom_A": 0.66, "most_displaced_atom_of_the_slab": "Mo, by 1.32 Å, with its neighbours 1 Mo at 2.38, 1 Ir at 2.48, 2 Mo at 2.59 Å", "adatom's_Bader_charge_e": -0.97, "adatom's_Hirshfeld_moment_muB": 0.0, "change_in_the_work_function_eV": 0.12, "adatom's_rough_share_of_the_motion_along_the_path": 0.46, "atoms_around_the_adatom_A": "Ir 0.00 0.00 0.00; Mo 1.75 1.75 -0.03; Mo -0.83 -0.83 -2.19; Mo -2.36 0.85 -0.63; Mo 0.85 -2.36 -0.63; Mo -0.71 2.30 -2.00; Mo 2.30 -0.71 -2.00; Mo -2.33 -2.33 -0.69; Mo 0.80 0.79 -3.68; Mo 2.42 2.42 -2.21; Mo 0.67 4.03 -0.59; Mo 4.03 0.67 -0.59"}, "end of the exchange": {"nearest_neighbours_A": "4 Mo at 2.64, 1 Mo at 2.68, 1 Mo at 2.96, 1 Mo at 2.98, 1 Mo at 2.99, 2 Mo at 3.00", "height_over_the_clean_slab's_outermost_atom_A": -0.03, "most_displaced_atom_of_the_slab": "Mo, by 2.48 Å, with its neighbours 2 Mo at 2.47, 1 Mo at 2.50, 1 Ir at 2.64, 1 Mo at 2.89 Å", "place": "in the place of the atom that it pushed out", "adatom's_Bader_charge_e": -1.05, "adatom's_Hirshfeld_moment_muB": 0.0, "change_in_the_work_function_eV": -0.24, "atoms_around_the_adatom_A": "Ir 0.00 0.00 0.00; Mo 1.55 1.55 -1.47; Mo 1.55 -1.63 -1.38; Mo 1.57 1.58 1.43; Mo -1.64 1.55 -1.38; Mo -1.63 -1.63 -1.37; Mo -0.03 -0.03 -2.96; Mo -0.03 -2.98 0.02; Mo -2.99 -0.03 0.02; Mo 2.99 0.08 0.07; Mo 0.08 2.99 0.07"}}, "in_the_other_searches": {"RPBE": {"lowest site": {"place": "a fourfold hollow", "nearest_neighbours_A": "1 Mo at 2.59, 2 Mo at 2.60, 2 Mo at 2.65", "size_of_the_adatom's_moment_muB": 0.0}, "saddle of the easiest hop": {"place": "a bridge", "nearest_neighbours_A": "2 Mo at 2.39", "size_of_the_adatom's_moment_muB": 0.0}}}, "clean_surface": {"work_function_eV": {"PBEsol": 4.1, "r²SCAN+rVV10": 4.1, "RPBE": 3.81}, "top_layer's_d_band_centre_from_the_Fermi_level_eV": {"PBEsol": {"Mo": -0.02}}, "largest_Hirshfeld_moment_of_an_atom_muB": {"PBEsol": 0.0, "r²SCAN+rVV10": 0.7, "RPBE": 0.0}}, "free_atom": {"moment_muB": {"PBEsol": 3.0, "r²SCAN+rVV10": 3.0, "RPBE": 3.0}}, "notes_on_the_results": {"doubts": ["The search in RPBE ended with a site or path that DFT hadn't converged and that might change a barrier.", "RPBE converged on a lower minimum than the one given, which the search's last paths don't include, so it may have missed a lower site.", "For the lowest site, the program warned in RPBE that it couldn't rule out a lower magnetic state.", "The clean slab is magnetic in r²SCAN+rVV10 (up to 0.70 μB on an atom), but not in PBEsol and RPBE. That magnetism may be an error of the functional, which its values then carry."]}, "run_times": ["r²SCAN+rVV10 relaxation of a bulk metal in the DFT code (1 atoms): 9 s on 8 vCPUs (AMD EPYC).", "r²SCAN+rVV10 relaxation of a clean slab (96 atoms): 3,451 s on 16 vCPUs (AMD EPYC).", "PBEsol relaxation of a bulk metal in the DFT code (1 atoms): 7 s on 8 vCPUs (AMD EPYC).", "PBEsol relaxation of a clean slab, 2 runs (96 atoms): 278 to 531 s each on 16 vCPUs (AMD EPYC).", "search for sites and paths on the learned potential PET-MAD-S v1.6.0 (97 atoms): 252 s on 8 vCPUs (Intel Xeon).", "PBEsol single points that steer the search in the DFT code, 9 runs (97 atoms): 54 to 567 s each on 16 vCPUs (AMD EPYC, AMD EPYC 9755, Intel Xeon, Intel Xeon 6975P-C).", "search for sites and paths on the learned potential PET-OMat-S v1.0.0, corrected to the DFT points so far, 4 runs (97 atoms): 477 to 1,085 s each on 8 vCPUs (AMD EPYC, Intel Xeon).", "PBEsol points that settle a minimum, and its search for lower states, in the DFT code, 3 runs (97 atoms): 768 to 2,606 s each on 16 vCPUs (AMD EPYC, Intel Xeon).", "PBEsol points that settle a saddle, and its search for lower states, in the DFT code, 5 runs (97 atoms): 691 to 3,233 s each on 16 vCPUs (AMD EPYC, AMD EPYC 9755, Intel Xeon).", "search for sites and paths on the learned potential PET-OMat-S v1.0.0, corrected to the DFT points so far, 11 runs (97 atoms): 664 to 3,852 s each on 16 vCPUs (AMD EPYC, Intel Xeon).", "PBEsol single point of a clean slab, with the search for lower states, in the DFT code (96 atoms): 424 s on 16 vCPUs (AMD EPYC).", "PBEsol states of a free atom in the DFT code (1 atoms): 30 s on 8 vCPUs (AMD EPYC).", "PBEsol single points for the adatom's vibrations in the DFT code, 3 runs (97 atoms): 334 to 758 s each on 16 vCPUs (AMD EPYC 9755, Intel Xeon).", "single point of the clean slab, with no result as it ran out of memory: 866 s on 16 vCPUs (Intel Xeon).", "r²SCAN+rVV10 single point of a clean slab, with the search for lower states, in the DFT code (96 atoms): 972 s on 32 vCPUs (Intel Xeon).", "r²SCAN+rVV10 states of a free atom in the DFT code (1 atoms): 242 s on 8 vCPUs (AMD EPYC).", "r²SCAN+rVV10 points that settle a minimum, and its search for lower states, in the DFT code (97 atoms): 3,433 s on 32 vCPUs (Intel Xeon).", "r²SCAN+rVV10 points that settle a saddle, and its search for lower states, in the DFT code, 3 runs (97 atoms): 4,309 to 15,894 s each on 32 vCPUs (AMD EPYC, Intel Xeon).", "RPBE relaxation of a bulk metal in the DFT code (1 atoms): 7 s on 8 vCPUs (AMD EPYC).", "RPBE relaxation of a clean slab, 2 runs (96 atoms): 254 to 824 s each on 16 vCPUs (AMD EPYC).", "RPBE single point of a clean slab, with the search for lower states, in the DFT code (96 atoms): 613 s on 16 vCPUs (AMD EPYC).", "RPBE states of a free atom in the DFT code (1 atoms): 49 s on 8 vCPUs (AMD EPYC).", "RPBE points that settle a minimum, and its search for lower states, in the DFT code, 8 runs (97 atoms): 708 to 2,855 s each on 16 vCPUs (AMD EPYC, Intel Xeon, Intel Xeon 6975P-C).", "RPBE points that settle a saddle, and its search for lower states, in the DFT code, 20 runs (97 atoms): 186 to 5,538 s each on 16 vCPUs (AMD EPYC, AMD EPYC 9755, AMD EPYC 9R45, Intel Xeon, Intel Xeon 6975P-C).", "RPBE single points that steer the search in the DFT code, 9 runs (97 atoms): 52 to 592 s each on 16 vCPUs (AMD EPYC, AMD EPYC 9755, AMD EPYC 9R45, Intel Xeon)."]}